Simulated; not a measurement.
{"formula": "PdAu2Zn3", "space_group": "P4/mmm", "property": "Mössbauer parameters", "of": {"nucleus": "197Au"}, "method": {"name": "r²SCAN", "program": "dft", "known_error": "Those of linear gold(I) were 11 to 38% too small, and those of square-planar gold(III) up to 1.9 mm/s off, most of all where the measured one is near zero."}, "notes": ["Spin–orbit coupling is left out, which can move the gradients at and beside Au. In our tests it moved some heavy elements' by next to nothing, and Bi's in Bi₂Se₃ by over half."], "structure": {"cell": {"a": 3.064, "c": 9.638}, "sites": [["Pd", "1a", 0, 0, 0], ["Au", "2g", 0, 0, 0.3255], ["Zn", "1d", 0.5, 0.5, 0.5], ["Zn", "2h", 0.5, 0.5, 0.1538]], "relaxed_in": "r²SCAN", "starting_structure": "a calculated one from the Alexandria database"}, "values": {"sites": {"Au": {"isomer_shift_mm_per_s": null, "quadrupole_splitting_mm_per_s": 0.2, "Vzz_1e21_V_per_m2": 1.86, "asymmetry": 0, "Vzz_axis": "along c"}}}, "ground_state": {"method": "r²SCAN", "program": "dft", "energy_above_hull_meV_per_atom": 8, "magnetic_order": "none"}, "notes_on_the_results": {"notes": ["The parameters are for atoms at rest. Velocities are for the γ ray of 77.3 keV. The splitting has the sign of eQVzz, for the ground level's tabulated quadrupole moment Q of +547 mb (Stone, IAEA, INDC(NDS)-0833, 2021).", "At Au the isomer shift comes out as +2.12 mm/s.", "By Löwdin's projections in the DFT code, Au's d orbitals hold 9.79 electrons, and dxy + dx²−y² − (dxz + dyz)/2 − dz² is 0.00, with z along the axis of Vzz. These counts move charge from anions to cations, so they compare only between sites with like neighbours, and to about 0.03 electron. A positive imbalance makes Vzz more positive, but uneven p orbitals, which aren't counted, often outweigh it.", "The isomer shift is against a source in Pt, from the density at the nucleus by a straight line that is fitted to the measured shifts of 12 sites. It misses those by nearly a fifth of their range, so the shift isn't given as a value."]}, "run_times": {"this_property": ["r²SCAN single point with electric field gradients (6 atoms, 4,332 k-points): 50 s on 4 vCPUs (Intel Xeon).", "r²SCAN single point with electric field gradients on a coarser k-mesh as a check (6 atoms, 2,048 k-points): 13 s on 4 vCPUs (Intel Xeon).", "r²SCAN single point (6 atoms, 968 k-points): 19 s on 4 vCPUs (AMD EPYC).", "Together these used 5.5 vCPU-minutes."]}}